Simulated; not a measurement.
{"formula": "Mg4SnSe6", "space_group": "Cc", "property": "point defect", "of": {"defect": "Al on Sn's site"}, "method": {"name": "r²SCAN+rVV10 supercell at one k-point, searched from several starting structures in PBEsol, corrected for its size, and set against HSE06's band edges", "program": "VASP 6.6.1, with our DFT code for the band edges and the permittivity, and pydefect 0.10.1 for the correction", "known_error": "Twenty-four acceptors' levels were 0.26 eV from measured ones on average, and mostly too deep, and localised holes were up to 0.8 eV too deep; formation energies were 0.5 eV off for Schottky and Frenkel pairs, nearly all in halides, and a like calculation of neutral oxygen vacancies was 0.8 eV off."}, "notes": ["Charges from +1 to −1 were calculated, in a supercell of 66 atoms whose images lie 12.8 Å apart. There, at one mean-value k-point, away from Γ, VASP relaxed nine defect structures with PBEsol, and then, with r²SCAN+rVV10, the best at each charge that the defect held. A relaxation stops, often at its first step in the second functional, once it is predicted to gain under 4 meV more in the first or 8 meV in the second, and that gain is counted. One that runs out of steps may have up to 50 meV left. The size correction (after Kumagai and Oba) uses a static permittivity of 9.3 to 11.1 by axis.", "The remaining notes are on the crystal's structure and ground state.", "The gap in r²SCAN+rVV10 is typically 20 to 30% too narrow, by our tests."], "caution": "Some of these results are doubtful; see the notes after them.", "values": {"host_band_gap_eV": 2.68, "stable_charges": [1, 0, -1], "transition_levels": [{"charges": "+1/0", "above_valence_band_eV": null, "below_conduction_band_eV": null}, {"charges": "0/-1", "above_valence_band_eV": 1.0, "below_conduction_band_eV": 1.68, "kind": "hole localised at the defect"}], "formation_energy_with_fermi_level_at_valence_band_top_eV": {"+1": -0.33, "0": 0.23, "-1": 1.23}, "formation_energy_with_fermi_level_in_mid_gap_eV": -0.11, "growth_for_these_energies": {"favours_the_defect": "most", "chemical_potentials_from_elements_at_0_K_eV": {"Al": -2.46, "Sn": -1.2}, "in_equilibrium_with": ["the phases into which the crystal would decompose, in its place", "solid MgSe from the Materials Project", "solid SnSe₂ from the Materials Project", "solid MgSe₂ from the Materials Project", "solid MgAl₂Se₄ (structure by analogy)"]}, "unpaired_electrons": {"+1": 0, "0": 1, "-1": 0}, "capture_of_a_carrier": {"charge_before": 0, "captures": "electron", "zero_phonon_line_eV": 1.68, "relaxation_energy_eV": 0.78, "mean_phonon_energy_meV": 25, "huang_rhys_factor": 31.5, "classical_barrier_to_nonradiative_capture_eV": 0.26, "emission_peak_if_radiative_eV": 0.9, "emission_width_at_300_K_eV": 0.49}}, "structure": {"cell": {"a": 12.886, "b": 7.339, "c": 13.01, "beta": 108.16}, "sites": [["Mg", "4a", 0, 0.1007, 0], ["Mg", "4a", 0.1253, 0.1031, 0.7897], ["Mg", "4a", 0.152, 0.3814, 0.4848], ["Mg", "4a", 0.3499, 0.1494, 0.1223], ["Sn", "4a", 0.4153, 0.2772, 0.7435], ["Se", "4a", 0.0331, 0.2228, 0.5891], ["Se", "4a", 0.1172, 0.2661, 0.2883], ["Se", "4a", 0.1707, 0.266, 0.9825], ["Se", "4a", 0.3288, 0.0164, 0.8035], ["Se", "4a", 0.345, 0.2156, 0.5418], ["Se", "4a", 0.3928, 0.4018, 0.2919]], "relaxed_in": "r²SCAN+rVV10", "starting_structure": "a calculated one from the Alexandria database"}, "ground_state": {"method": "r²SCAN+rVV10", "program": "our DFT code", "energy_above_hull_meV_per_atom": 100, "magnetic_order": "none"}, "notes_on_the_results": {"notes": ["Aligned by the mean electrostatic potential, HSE06's valence-band top lies 0.32 eV below r²SCAN+rVV10's, and its conduction-band bottom 0.15 eV above r²SCAN+rVV10's, whose gap is 2.22 eV with the supercell's settings. These values leave out spin–orbit coupling, which narrows the ground state's gap by 0.07 eV. Unless it is said below, a deep level stays put while those edges move, so its depth changes by that edge's shift.", "The level (+1/0) isn't settled, since if the localised hole comes out too deep, it comes out too near the valence band. The crossing (+1/−1) doesn't depend on that, and lies 0.78 eV above the valence-band top. At the level (0/−1) the hole is localised on a pair of Se that were 3.77 Å apart. Its energy is taken from the orbital that it empties, in the distorted cell with that orbital filled, since r²SCAN would spread it out, and moves with the valence-band top from r²SCAN to HSE06.", "At a charge of −1, it has 4 Se at 2.32 to 2.38 Å, where Sn had 4 Se at 2.46 to 2.54 Å. At a charge of +1, it has 4 Se at 2.27 to 2.43 Å, where Sn had 4 Se at 2.46 to 2.54 Å, and lies 0.3 Å off the site, and 3 Se atoms have moved 0.8 Å off their sites, and two Se have formed a bond of 2.48 Å. At a charge of 0 the defect has the localised hole. It is shared by two Se, which close from 3.77 to 3.30 Å and hold 43% and 38% of its orbital.", "These energies put the crystal 100 meV per atom above its competing phases of other formulas, so it is taken as level with them, which narrows the chemical potentials' range or fixes them.", "At a charge of 0 the defect can capture an electron from the conduction-band bottom, which frees 1.68 eV. The atoms then move, by 7.7 amu^½ Å in mass-weighted distance, and give 0.78 eV to phonons, so the emission peaks at 0.90 eV. Of that relaxation, 0.12 eV is the correction for the cell's size, mostly for the ions' polarisation beyond it. The motion and its forces are only those within the cell. By the forces that set off that motion, the phonons' mean energy is 25 meV, and so the Huang–Rhys factor is 32. That makes the band 0.33 eV wide at half its height in the cold, and 0.49 eV at 300 K. The two states' parabolas cross 0.26 eV up, which is the classical barrier to capture without light. Any error in HSE06's gap passes into these energies. Stiff modes rule the phonons' mean energy, so the Huang–Rhys factor is a lower bound. In our tests in GaN, this method's emission peaks were 0.15 to 0.9 eV too low.", "By this method a hole also traps itself in the perfect crystal, by 0.31 eV, so no more than the rest of its depth binds it to the defect.", "These numbers aren't settled, and are only for information. Counted from the valence-band top, the runs put the level (+1/0) at 0.56 eV.", "With the Fermi level less than 0.33 eV above the valence-band top, or less than 1.45 eV below the conduction-band bottom, its energy is below zero, so it would form until it had pushed the Fermi level back. No growth is in equilibrium with so unstable a crystal. Its own atoms' chemical potentials are on average 0.10 eV higher than those that are used, and one element's may be many times that, which would shift the formation energies, but not the levels.", "The charge 0 is stable by only 0.22 eV, which is within this method's error, so it may not be stable at all. This Al has no valence electron left to give once the defect's charge is −1, so at +1 the further holes are on the host's atoms. Only the nearest neighbours are listed, so longer bonds may be left out. HSE06 often makes so wide a gap too narrow, by a few tenths of an eV or, in the widest, by over 2 eV, so levels may lie further from one edge or both than is given, and one just inside the true gap may be missed. The edges' error also passes into the formation energies of charged states, and of those with a shallow or localised carrier."]}, "run_times": {"this_property": ["Our DFT code, r²SCAN single point (22 atoms, 18 k-points): 14 s on 4 vCPUs (AMD EPYC).", "Our DFT code, r²SCAN single point (22 atoms, 64 k-points): 22 s on 16 vCPUs (Intel Xeon).", "Our DFT code, r²SCAN single point with band energies, 4 runs (22 atoms): from 17 s (32 k-points, bands at 4 k-points) to 44 s (18 k-points, bands at 61 k-points) on 16 vCPUs (Intel Xeon), summing to 1.9 min.", "Our DFT code, HSE06 single point with band energies (22 atoms, 18 k-points, bands at 1 k-point): 2.5 min on 32 vCPUs (Intel Xeon).", "Our DFT code, r²SCAN DFPT Γ-point phonons, permittivity and Born charges with their ground state (22 atoms, 30 k-points, further k-points of its own for the field's response): 5.4 min on 16 vCPUs (Intel Xeon).", "pydefect, finite-size charge corrections, 16 runs: 2 to 4 s each on 4 vCPUs (Intel Xeon), summing to 40 s.", "Its runs, timed or not, include those on the perfect crystal, and any on an element, but not those behind its hull of competing phases."]}}